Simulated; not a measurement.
{"formula": "V2AlN", "space_group": "P6_3/mmc", "property": "orbital make-up of the electronic states", "method": {"name": "r²SCAN, with Löwdin's projections of the states", "program": "our DFT code", "known_error": "In our tests on 61 crystals, our DFT code and VASP agreed within 0.05 eV on a centre and 1 point on a share nine times in ten, but another choice of orbitals often changes a share by 10 to 60% of itself, and typically moves a centre by 0.1 eV, or by 0.3 for an early metal's d and 0.7 for a metal's p."}, "notes": ["Our DFT code projects the states on free atoms' orbitals, made orthogonal by Löwdin's method, and our own script averages over energy, so counts and shares are approximate.", "A shell's centre is the mean energy of the middle 80% of its filled states, over all its element's atoms, and its marks are the means around their 10% and 90% points. Its count includes its share of the bonds, so a formally empty shell has one too.", "What a shell has below the lowest energy that is counted, as in the 2s bands of N, O and F, is left out, so its count can be short.", "Energies are from the Fermi level, and states are counted down to −12 eV. A shell may have gaps between its marks, so its centre is a mean and needn't be a level. Weight in a distant band can pull a mark far out, and the centre too.", "Densities of states are of both spins, and are converged to about 5%, except beside narrow peaks and in dips. Those at the Fermi level are averaged over about 0.1 eV, so beside a steep edge they take in its tail.", "The rest of the states lies in shells that aren't named, such as most elements' outer s, or in no orbital, as between the atoms. Most metals' empty p shells aren't projected on, so their neighbours' counts and shares take in part of that weight."], "caution": "The crystal's structure or ground state is in some doubt; see the notes after the results.", "structure": {"cell": {"a": 2.85, "c": 13.263}, "sites": [["V", "4f", "1/3", "2/3", 0.5863], ["Al", "2c", "1/3", "2/3", 0.25], ["N", "2a", 0, 0, 0]], "relaxed_in": "r²SCAN", "starting_structure": "a calculated one, made by putting other elements into a structure from the Materials Project or the Crystallography Open Database and relaxing it with the learned potential PET-OMat"}, "values": {"filled_shells": {"V 3d": {"electrons_per_atom": 3.8, "centre_eV": -2.54, "lower_mark_eV": -6.5, "upper_mark_eV": -0.4}, "Al 3p": {"electrons_per_atom": 2.3, "centre_eV": -3.67, "lower_mark_eV": -7.6, "upper_mark_eV": -1.6}, "N 2p": {"electrons_per_atom": 4.1, "centre_eV": -6.37, "lower_mark_eV": -7.8, "upper_mark_eV": -4.8}}, "states_at_the_fermi_level_per_eV_per_atom": 0.5, "mean_states_per_eV_per_atom_in_ranges_from_the_fermi_level": {"−1.5 to 0 eV": 0.5, "−0.3 to 0 eV": 0.53, "0 to 0.3 eV": 0.6, "0 to 1.5 eV": 0.86}, "shares_at_the_fermi_level_percent": {"V 3d": 89, "N 2p": 4, "Al 3p": 4, "the rest": 3}, "states_at_the_fermi_level_per_eV_per_atom_of_its_element": {"V 3d": 0.89, "Al 3p": 0.075, "N 2p": 0.078}}, "ground_state": {"method": "r²SCAN", "program": "our DFT code", "energy_above_hull_meV_per_atom": 40, "magnetic_order": "antiferromagnetic"}, "notes_on_the_results": {"notes": ["Within 1.5 eV of the Fermi level the density of states, per eV and atom and averaged over about 0.1 eV, is highest (1.23) at +1.30 eV. Within 1.5 eV of the Fermi level it is lowest (0.44) at −0.90 eV.", "The remaining notes are on the crystal's structure and ground state.", "DFT often gives a metal weak moments that the real one lacks, so this one's may not be real.", "In its magnetic order, a distortion strains the crystal by up to 0.4%, which is averaged out in the structure that is given."]}, "run_times": {"this_property": ["Our DFT code, r²SCAN single point with density of states (16 atoms, 252 k-points, 1,610-point k-mesh for the density of states, spin-polarised): 52 s on 16 vCPUs (AMD EPYC)."]}}